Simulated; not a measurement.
{"formula": "Ti", "space_group": "P6_3/mmc", "property": "relaxed structure and ground state", "method": {"name": "MS2", "program": "VASP 6.6.1", "in_general": "The crystal is relaxed with density functional theory in VASP, a plane-wave PAW code, using MS2, a meta-GGA functional, with spin. DFT starts from a learned potential's guess (PET-MAD or PET-OMat) where that lies near the starting structure, and from the starting structure too where the guess goes far. A few collinear magnetic orders are tried wherever a moment survives, and the relaxation keeps the starting symmetry unless such an order lowers it. All this is at 0 K, for perfectly ordered crystals, without zero-point energy, spin–orbit coupling, a Hubbard U or long-range dispersion forces. VASP gives the energies, forces and stresses, and our own optimiser moves the atoms and the cell, with the stress corrected for the finite cutoff. In our tests, runs on one structure settled in states up to 0.17 eV per atom apart, and volumes were up to 8% too small."}, "values": {"volume_Å3_per_atom": 17.19, "density_g_per_cm3": 4.62, "formation_energy_eV_per_atom": 0.0, "band_gap_eV": 0.0, "magnetic_order": "none"}, "structure": {"cell": {"a": 2.928, "c": 4.631}, "sites": [["Ti", "2c", "1/3", "2/3", 0.25]], "relaxed_in": "MS2", "starting_structure": "a measured one from the Crystallography Open Database", "before_relaxation": {"space_group": "P6_3/mmc", "cell": {"a": 2.95, "c": 4.686}, "sites": [["Ti", "2c", "1/3", "2/3", 0.25]]}}, "measured": ["Measured at an unlisted temperature: a = 2.950 Å and c = 4.686 Å (Acta Geologica Sinica 87, 1275, 2013; COD 9017383). The relaxed volume is 2.6% smaller."], "notes_on_the_results": {"notes": ["Relaxed Ti: space group P6_3/mmc, 2 atoms in the primitive cell, 17.19 Å³ per atom, 4.62 g/cm³", "Neighbours: Ti has 12 Ti (6 at 2.87 and 6 at 2.93 Å) [anticuboctahedron].", "Formation energy: 0.000 eV per atom, from hcp Ti (space group P6_3/mmc).", "Magnetism: no moments. No lower state came from starting with parallel spins.", "Band gap (MS2): none, so it is a metal. The density of states at the Fermi level, averaged over about 0.1 eV, is 0.82 per eV per atom."]}, "run_times": {"this_calculation": ["VASP, MS2 single point, 3 runs (2 atoms, light settings): from 25 s (1,352 k-points) to 56 s (1,352 k-points, spin-polarised) on 4 vCPUs (AMD EPYC), summing to 1.8 min.", "The learned potential PET-OMat, finite-difference Hessian to precondition DFT's relaxation, 2 runs (2 atoms): 9 to 10 s each on 4 vCPUs.", "VASP, MS2 relaxation (2 atoms, 1,764 k-points, 4 steps): 2.9 min on 4 vCPUs (AMD EPYC).", "VASP, MS2 relaxation (2 atoms, 3,888 k-points, 3 steps): 83 s on 16 vCPUs (AMD EPYC).", "VASP, MS2 single point with band energies (2 atoms, 1,521 k-points, bands at 259 k-points): 79 s on 4 vCPUs (AMD EPYC).", "Together these used 48 vCPU-minutes."]}}